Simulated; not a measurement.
{"formula": "IrZn", "space_group": "P-6m2", "property": "optical response and colour of a metal", "method": {"name": "r²SCAN", "program": "dft", "known_error": "In our tests on 21 metals, its reflectance near 633 nm missed the measured one by 4 percentage points in the median, but by 19 to 28 in copper, TiN and AuAl₂, and in an earlier test by 38 in VN."}, "notes": ["The spectrum is that of independent particles, without local fields or spin–orbit coupling. The free electrons' damping isn't calculated, but taken as 0.1 eV. The transitions between bands are smeared by 0.1 eV, and their lifetimes, which would smooth peaks and dips, are left out.", "A reflectance is a flat surface's at normal incidence, and the colour is that of its mirror reflection in daylight. They and ε are means over polarisations. The film is free-standing and has that mean ε, and the sunlight is AM1.5G. The sphere is far smaller than the wavelength, and a value for a range is a mean over photon energy. The dip is the lowest clear local minimum from 390 to 750 nm, and its place is only rough.", "The lowest plasmon is taken as the first energy at which ε₁ rises through zero with an ε₂ under 2, or under 5 if that zero is sharp. The strongest peak of energy loss can lie far higher. Over 8 eV ε₁ often grazes zero, so the plasmon can be many eV wide, and another zero could have counted. Its energy hasn't been tested against measurement."], "caution": "The crystal's structure or ground state is in some doubt; see the notes after the results.", "structure": {"cell": {"a": 2.776, "c": 4.146}, "sites": [["Ir", "1a", 0, 0, 0], ["Zn", "1d", "1/3", "2/3", 0.5]], "relaxed_in": "r²SCAN", "starting_structure": "a calculated one from the Materials Project"}, "values": {"unscreened_plasma_energy_of_free_electrons_eV": 7.22, "least_unscreened_plasma_energy_over_polarisations_eV": 6.42, "polarisation_of_plasmon_and_onset": "along c", "lowest_plasmon_eV": 14.46, "interband_onset_eV": null, "reflectance_percent": {"450 nm": 56, "550 nm": 60, "633 nm": 52, "650 nm": 50}, "permittivity_at_633_nm": {"ε1": -0.63, "ε2": 14}, "dip_in_reflectance": {"wavelength_nm": 670, "reflectance_percent": 49}, "interband_ε2": {"0.5 eV": 13, "0.75 eV": 19, "1 eV": 22, "1.25 eV": 18, "1.5 eV": 17, "2 eV": 15, "3 eV": 12, "5 eV": 5.7}, "plasmonic_quality_−ε1/ε2_at_633_nm": 0.04, "colour_CIELAB": {"L*": 81, "a*": -6, "b*": 1, "C*": 6}, "sunlight_absorbed_by_an_opaque_piece_percent": 35, "daylight_through_a_10_nm_film_percent": 24, "width_of_hyperbolic_range_eV": 0.0, "absorption_of_a_small_sphere_in_water_um2_per_um3": {"400 to 700 nm": 14, "700 to 1350 nm": 7.0}, "mean_interband_ε2_from_800_to_2500_nm": 18}, "ground_state": {"method": "r²SCAN", "program": "dft", "energy_above_hull_meV_per_atom": 20, "magnetic_order": "none"}, "notes_on_the_results": {"notes": ["The free electrons' plasma energy is 7.22 eV (6.4 across c and 8.6 along c). The plasmon is given for light polarised along c, where the crystal conducts best. That polarisation's ε₁ first rises through zero at 4.57 eV, but with an ε₂ of 3.8 that is too damped to count as a plasmon. With such a loss a zero counts only if its width is under a fifth of its energy, and this one's width is 1.56 eV. The lowest zero that is sharp, or has little loss, is the plasmon at 14.46 eV.", "Up to 8 eV, the mean ε₂ of the transitions between bands has local peaks of 22 at 1.0 eV, 19 at 2.3 eV and 12 at 5.9 eV. For light polarised along c, the ε₂ of the transitions between bands is already over 1 at 0.3 eV, the lowest energy that is looked at, so no onset is given. A clear window, in which it stays under 1 just above the plasmon, is looked for only where the plasmon lies under 5 eV.", "At 633 nm, by axis, ε is 9.3 + 12i across c and −20 + 19i along c. Depending on the polarisation, it reflects 39% across c and 76% along c, a contrast of 37 points.", "Between 0.5 and 5 eV, a small sphere of it in water absorbs with its most prominent peak at 4.12 eV, where its cross-section for each volume is 65 μm² per μm³ and ε is −2.3 + 4.3i for the polarisation that absorbs most. The sphere's plasmon needs ε₁ near −3.5 and a small ε₂.", "From 7.10 eV to 8 eV, the highest that is looked at, ε₁ is negative for one polarisation and positive for another, and that is the widest of several such stretches. But to count as hyperbolic it has to be larger in size than ε₂ in both, and no such range is 0.05 eV wide. Within that stretch it comes nearest at 7.99 eV, where ε is −1.3 + 7.6i across c and 0.74 + 4.7i along c.", "The remaining notes are on the crystal's structure and ground state.", "The crystal lies 20 meV per atom above another structure of this formula, one from OQMD in space group C2/m.", "Spin–orbit coupling takes the ground state's density of states at the Fermi level from 0.37 to 0.46 per eV per atom."]}, "run_times": {"this_property": ["r²SCAN single point with independent-particle optics (2 atoms, 2,816 k-points, 31 bands, k·p interpolation between the k-points): 27 s on 4 vCPUs (AMD EPYC)."]}}